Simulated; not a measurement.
{"formula": "LuBe13", "space_group": "Fm-3c", "property": "orbital make-up of the electronic states", "method": {"name": "r²SCAN, with Löwdin's projections of the states", "program": "our DFT code", "known_error": "In our tests on 61 crystals, our DFT code and VASP agreed within 0.05 eV on a centre and 1 point on a share nine times in ten, but another choice of orbitals often changes a share by 10 to 60% of itself, and typically moves a centre by 0.1 eV, or by 0.3 for an early metal's d and 0.7 for a metal's p."}, "notes": ["Our DFT code projects the states on free atoms' orbitals, made orthogonal by Löwdin's method, and our own script averages over energy, so counts and shares are approximate.", "A shell's centre is the mean energy of the middle 80% of its filled states, over all its element's atoms, and its marks are the means around their 10% and 90% points. Its count includes its share of the bonds, so a formally empty shell has one too.", "Energies are from the Fermi level, and states are counted down to −12 eV, or −17 for Lu 5d. A shell may have gaps between its marks, so its centre is a mean and needn't be a level. Weight in a distant band can pull a mark far out, and the centre too.", "Densities of states are of both spins, and are converged to about 5%, except beside narrow peaks and in dips. Those at the Fermi level are averaged over about 0.1 eV, so beside a steep edge they take in its tail.", "The d shell of Lu is wide enough to take in part of the neighbours' states, so its weight in the filled states and at the Fermi level can be too high.", "r²SCAN puts Lu's filled 4f levels too high, so their centre is too shallow.", "These states are calculated without spin–orbit coupling, which would split Lu 4f."], "caution": "Some of these results are doubtful; see the notes after them.", "structure": {"cell": {"a": 10.099}, "sites": [["Lu", "8a", 0.25, 0.25, 0.25], ["Be", "8b", 0, 0, 0], ["Be", "96i", 0, 0.1147, 0.177]], "relaxed_in": "r²SCAN", "starting_structure": "a calculated one from the Materials Project"}, "values": {"filled_shells": {"Lu 5d": {"electrons_per_atom": 2.1, "centre_eV": -2.63, "lower_mark_eV": -6.3, "upper_mark_eV": -0.4}, "Lu 4f": {"electrons_per_atom": 14.0, "centre_eV": -4.51, "lower_mark_eV": -4.6, "upper_mark_eV": -4.5}}, "states_at_the_fermi_level_per_eV_per_atom": 0.17, "mean_states_per_eV_per_atom_in_ranges_from_the_fermi_level": {"−1.5 to 0 eV": 0.14, "−0.3 to 0 eV": 0.2, "0 to 0.3 eV": 0.21, "0 to 1.5 eV": 0.14}, "shares_at_the_fermi_level_percent": {"Lu 5d": 23, "the rest": 77}, "states_at_the_fermi_level_per_eV_per_atom_of_its_element": {"Lu 5d": 0.54, "Lu 4f": 0.003}}, "ground_state": {"method": "r²SCAN", "program": "our DFT code", "energy_above_hull_meV_per_atom": 0, "magnetic_order": "none"}, "notes_on_the_results": {"notes": ["Within 1.5 eV of the Fermi level the density of states, per eV and atom and averaged over about 0.1 eV, is highest (0.32) at the lower end of that range. Within 1.5 eV of the Fermi level it is lowest (0.057) at −0.65 eV.", "The rest of the states lies in shells that aren't named, such as most elements' outer s, or in no orbital, as between the atoms. At the Fermi level it is so large that the named shells are a poor description. Most metals' empty p shells aren't projected on, so their neighbours' counts and shares take in part of that weight."]}, "run_times": {"this_property": ["Our DFT code, r²SCAN single point with density of states (28 atoms, 6×6×6 k-mesh, 11×11×11 k-mesh for the density of states): 12 s on 16 vCPUs (AMD EPYC)."]}}